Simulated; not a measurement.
{"formula": "Pd14AuAl", "space_group": "Amm2", "property": "Mössbauer parameters", "of": {"nucleus": "197Au"}, "method": {"name": "r²SCAN", "program": "dft", "known_error": "Those of linear gold(I) were 11 to 38% too small, and those of square-planar gold(III) up to 1.9 mm/s off, most of all where the measured one is near zero. These runs use the DFT code's usual PAW data, as the ground state did."}, "notes": ["The hyperfine field rests on the calculated magnetic order, leaves out its orbital and dipolar parts, which can be as large, and isn't given as a value. It has hardly been tested at this nucleus, and may be several times off.", "Spin–orbit coupling is left out, which can move the gradients at and beside Au. In our tests it moved some heavy elements' by next to nothing, and Bi's in Bi₂Se₃ by over half.", "The gradients are those of the magnetic state, whose order, uneven filling of the orbitals or slight distortion can give a site a gradient or an asymmetry that the structure's symmetry forbids."], "caution": "The crystal's structure or ground state is in some doubt; see the notes after the results.", "values": {"sites": {"Au": {"isomer_shift_mm_per_s": null, "quadrupole_splitting_mm_per_s": 1.04, "Vzz_1e21_V_per_m2": 9.72, "asymmetry": 0.18, "Vzz_axis": "along b (towards a neighbouring Al)", "contact_hyperfine_field_T": null}}}, "structure": {"cell": {"a": 9.065, "b": 5.541, "c": 9.566}, "sites": [["Pd", "2a", 0, 0, 0], ["Pd", "2a", 0, 0, 0.4997], ["Pd", "4c", 0.2467, 0, 0.6661], ["Pd", "4c", 0.255, 0, 0.1687], ["Pd", "4d", 0, 0.2489, 0.2502], ["Pd", "4e", 0.5, 0.2479, 0.583], ["Pd", "8f", 0.2532, 0.2462, 0.4162], ["Au", "2b", 0.5, 0, 0.8317], ["Al", "2b", 0.5, 0, 0.3334]], "relaxed_in": "r²SCAN", "starting_structure": "a calculated one from the Alexandria database"}, "ground_state": {"method": "r²SCAN", "program": "dft", "energy_above_hull_meV_per_atom": 37, "magnetic_order": "ferromagnetic", "kind_of_order_is_decided_in_this_method": false}, "notes_on_the_results": {"notes": ["The parameters are for atoms at rest. Velocities are for the γ ray of 77.3 keV. The splitting has the sign of eQVzz, for the ground level's tabulated quadrupole moment Q of +547 mb (Stone, IAEA, INDC(NDS)-0833, 2021).", "At Au the isomer shift comes out as +1.40 mm/s.", "At Au the calculation gives a contact hyperfine field of −9.9 T, counted as positive along the crystal's net spin moment.", "By Löwdin's projections in the DFT code, Au's d orbitals hold 9.67 electrons, and dxy + dx²−y² − (dxz + dyz)/2 − dz² is +0.04, with z along the axis of Vzz. These counts move charge from anions to cations, so they compare only between sites with like neighbours, and to about 0.03 electron. A positive imbalance makes Vzz more positive, but uneven p orbitals, which aren't counted, often outweigh it.", "The isomer shift is against a source in Pt, from the density at the nucleus by a straight line that is fitted to the measured shifts of 12 sites. It misses those by nearly a fifth of their range, so the shift isn't given as a value.", "The remaining notes are on the crystal's structure and ground state.", "The magnetic order is undecided, since the lowest states are too close to rank with confidence. DFT often gives a metal weak moments that the real one lacks, so this one's may not be real."]}, "run_times": {"this_property": ["r²SCAN single point with electric field gradients (16 atoms, 864 k-points, spin-polarised): 3.0 min on 16 vCPUs (Intel Xeon).", "r²SCAN single point with electric field gradients on a coarser k-mesh as a check (16 atoms, 360 k-points, spin-polarised): 89 s on 16 vCPUs (Intel Xeon).", "r²SCAN single point (16 atoms, 960 k-points, spin-polarised): 5.2 min on 16 vCPUs (Intel Xeon).", "Together these used 2.6 vCPU-hours."]}}